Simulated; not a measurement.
{"formula": "Ca4TcN5", "space_group": "I4", "property": "relaxed structure and formation energy", "method": {"name": "r²SCAN", "program": "dft", "known_error": "On compounds other than oxides and halides in our tests, it missed measured formation enthalpies by 0.06 eV per atom and volumes by 1.6% on average. Its competing phases and elements may have used any of our builds. Put on one zero, their energies agreed within 0.13 meV per atom in nine of ten, but about one magnetic run in fifty ended in another state."}, "notes": ["A learned potential took the relaxation's first steps, and DFT finished it. No distortion of lower symmetry was looked for, except any that an order of spins or orbitals brings, so the crystal may be unstable against one.", "The hull is built from a list of measured and predicted phases of these elements, in the same method. Most of those were relaxed by a learned potential and then loosely by DFT, which in a few left the potential's cell as it was.", "In our tests the cohesive energies of 22 transition metals missed by 0.4 eV per atom on average, and a compound carries its elements' errors in proportion.", "The density takes Tc's mass number as 98.", "A label such as N1 counts that element's sites, in the structure's order.", "The formation energy is relative to fcc Ca, hcp Tc and N₂ molecules.", "Our list of phases has no other structure of this formula, so none was compared.", "Technetium has no stable isotope, so this crystal is radioactive.", "The gap in r²SCAN is typically 20 to 30% too narrow, by our tests."], "structure": {"cell": {"a": 7.4, "c": 5.04}, "sites": [["Ca", "8c", 0.1062, 0.3015, 0], ["Tc", "2a", 0, 0, 0.435], ["N", "2a", 0, 0, 0.0847], ["N", "8c", 0.0825, 0.2546, 0.5065]], "relaxed_in": "r²SCAN", "before_relaxation": {"source": "a calculated one from the Alexandria database", "space_group": "I4", "cell": {"a": 7.451, "c": 5.084}, "sites": [["Ca", "8c", 0.1068, 0.3015, 0], ["Tc", "2a", 0, 0, 0.4353], ["N", "2a", 0, 0, 0.0825], ["N", "8c", 0.083, 0.2558, 0.5067]]}}, "values": {"formation_energy_eV_per_atom": -0.922, "energy_above_hull_meV_per_atom": 1, "cohesive_energy_eV_per_atom": 4.78, "band_gap_eV": 1.31, "gap_is_direct": false, "least_direct_gap_eV": 1.4, "density_g_per_cm3": 3.95, "volume_Å3_per_atom": 13.8, "magnetic_order": "none", "dimensions_of_bonding": 3, "is_polar": true, "nearest_neighbours_Å": {"Tc–N": 1.77, "Ca–N": 2.32}, "neighbours": {"Ca": "6 N at 2.32 to 2.74 Å [CaN₆ octahedron, uneven bonds, angles 71 to 100°]", "Tc": "5 N (1 at 1.77 and 4 at 2.01 Å) [TcN₅ square pyramid]", "N1": "1 Tc at 1.77 Å and 4 Ca at 2.40 Å", "N2": "1 Tc at 2.01 Å and 5 Ca at 2.32 to 2.74 Å"}, "shortest_distances_of_other_pairs_Å": {"Ca–Tc": 3.22, "Ca–Ca": 3.33}, "lowest_mixture_of_other_formulas": [{"formula": "Ca3TcN4", "space_group": "Pmn2_1", "share_of_atoms": 0.8, "formation_energy_eV_per_atom": -0.94, "structure_is_from": "OQMD"}, {"formula": "CaN", "space_group": "C2/m", "share_of_atoms": 0.2, "formation_energy_eV_per_atom": -0.856, "structure_is_by_analogy": true}], "energy_above_that_mixture_meV_per_atom": 1}, "notes_on_the_results": {"notes": ["Through its 6 N, Ca shares edges with 9 Ca and 2 Tc, and corners with 5 Ca (Ca–N–Ca 160 to 164°) and 2 Tc. Through its 5 N, Tc shares edges with 8 Ca, and corners with 8 Ca.", "No moments survive from a start with parallel spins.", "The band gap is indirect, from a point near k = (0, 0, 0.07) to the zone-boundary point k = (0.5, 0, 0.5). The least direct gap lies at a point near k = (0.1, 0.65, 0). Here k is in the reciprocal axes of the conventional cell."]}, "run_times": {"relaxation_and_ground_state": ["The learned potential PET-MAD, first guess at the structure, which DFT may not use (10 atoms): 14 s on 4 vCPUs (AMD EPYC).", "r²SCAN single point, 2 runs (10 atoms): 15 s (81 k-points, spin-polarised) and 21 s (320 k-points) on 4 vCPUs (Intel Xeon).", "r²SCAN relaxation (10 atoms, 81 k-points, 7 steps): 21 s on 4 vCPUs (Intel Xeon).", "r²SCAN single point with band energies, 3 runs (10 atoms, 81 k-points): from 12 s (bands at 31 k-points) to 21 s (bands at 62 k-points) on 4 vCPUs (Intel Xeon), summing to 48 s.", "Together these used 7.9 vCPU-minutes."]}}